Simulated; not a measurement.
{"material": "amorphous SiO₂/largely crystalline HfO₂ with an oxide layer of 75% Y and 25% Ge", "family": "dipole layers between amorphous silica and largely crystalline hafnia", "design": {"dopant": "Y", "codopant": "Ge", "share": 25}, "added_cations_1e14_per_cm2": {"Ge": 1.81, "Y": 5.44}, "method": "Learned potentials made this structure. NEP89 quenched the two films, and PET-MAD relaxed them, and then, with every mass set to 25 u, melted the middle of the stack at 5000 K, held it at 3200 K for 4.5 ps, cooled it to 1400 K in 9 ps and then to 100 K, and relaxed it. r²SCAN at 500 eV (PAW, Γ point, dipole correction) then relaxed it for up to 12 steps, towards 0.12 eV/Å. Atoms tagged 0 stayed where the potentials put them, and those tagged 2 moved as one body. The undoped stacks' and crystalline oxides' values were calculated beforehand in the DFT code, with the same PAW files. A threshold shift is the vacuum step of a blank, which is the same stack with a layer of HfO₂, less this stack's.", "check_against_measurements": "This method missed its check: for six elements, differences between mean shifts were 0.32 V off, where 0.25 was allowed and predicting no change gives 0.44. That supports a large change's direction, and not its size. The other quantities are unchecked. No measured shift was compared for Ge. Measured with Y alone, in other stacks: −0.14 V for 0.1 nm of its oxide, and −0.22 V for 0.7 nm (Zheng et al., IEEE Transactions on Electron Devices, 2022).", "limits": "There is no silicon channel, gate metal or fixed charge, and the layer was put at the interface by hand. The potentials have no explicit long-range electrostatics. PET-MAD's energies favour large dipoles more than r²SCAN's do, so it probably exaggerates differences between layers. The slab's free faces can set its gap. The melt's height is fixed by an assumed volume for each oxide, which the added thickness mostly repeats.", "note": "This is one small glass. Its step scatters from glass to glass by 0.6 to 1.2 V, depending on the layer, so only the mean of many is a prediction. A state's shares are as the DFT code divides it among the atoms, and another division would give other shares.", "zero_of_the_shifts": "The blank only adds HfO₂ to HfO₂, which should shift nothing, yet its vacuum step lies 0.26 ± 0.05 V from that of the stack with no layer, for an unknown cause. So the zero of these shifts is unsure by about that much, and those from the blank were mostly more negative than the measured ones.", "threshold_shift_of_all_cells_V": {"mean": -0.322, "standard_error": 0.075, "cells": 128, "mean_from_the_stack_with_no_layer": -0.057}, "r2SCAN": {"vacuum_step_hafnia_less_silica_eV": -2.295, "slab_gap_eV": 3.758, "highest_filled_state_shares": {"Si": 0.03, "O": 0.95, "Hf": 0.0, "Ge": 0.0, "Y": 0.01}, "lowest_empty_state_shares": {"Si": 0.0, "O": 0.46, "Hf": 0.52, "Ge": 0.01, "Y": 0.01}, "threshold_shift_V": 1.333, "largest_force_left_eV_per_angstrom": 0.085, "dopants": {"Ge": {"effective_coordination_number": 4.32, "oxygen_bond_angstrom": 1.789, "share_of_its_oxygens_on_Si": 0.11, "share_of_its_oxygens_on_Hf": 0.78}, "Y": {"effective_coordination_number": 5.61, "oxygen_bond_angstrom": 2.285, "share_of_its_oxygens_on_Si": 0.42, "share_of_its_oxygens_on_Hf": 0.58}}, "Si_O_Si_bridges": 42, "oxygens_on_one_Si": 12, "O_O_bonds": 0}, "structure_from_the_learned_potentials": {"cell_angstrom": [10.5, 10.5, 29.0], "elements": "Si O Si O O Si Si O Si O O O O Si O Si O O O O Si O Si O O Si Si Si O O O O Si O O Si O O O Si O O O Si O Si O O O O O O O Si Si O O O O O O O Si Si Si O Si O O Si O O Hf Hf Hf Hf Hf O O O Hf Hf O Hf Hf O O O O O O Hf O O O O O O Hf Hf O Hf O O O O O O Hf O O O Hf O Hf O Hf Hf O O O O O Hf O Hf O O O O O Hf Hf O Hf Hf O O O O O O O O Ge O O Y Y Y O O Y O O O O O Y O Y O O Ge O", "tags": "111100101001000000000101111000010101001010100010101100110001111111110011222122222111221121121212111112121112121222121121221212121221122121112122111111111111111111111", "positions_angstrom": [[7.9, 5.17, 8.908], [5.976, 1.159, 15.014], [1.388, 0.621, 11.974], [7.141, 9.239, 14.621], [0.617, 8.298, 5.847], [5.634, 7.336, 8.528], [4.701, 1.178, 14.029], [6.863, 6.361, 8.978], [8.636, 9.533, 14.158], [8.092, 10.269, 7.924], [0.619, 5.64, 5.983], [4.92, 8.018, 9.771], [3.835, 1.949, 5.357], [0.667, 4.243, 6.813], [4.625, 6.351, 7.702], [8.202, 0.136, 6.329], [4.425, 3.103, 7.599], [7.179, 9.641, 5.517], [0.771, 4.534, 8.412], [8.822, 2.155, 8.558], [4.677, 1.736, 8.437], [8.047, 4.428, 10.356], [8.435, 2.931, 7.191], [2.284, 8.452, 9.687], [6.872, 5.697, 12.403], [3.218, 5.166, 11.928], [3.864, 2.205, 11.478], [1.352, 7.004, 6.443], [7.817, 1.752, 6.206], [5.42, 7.312, 5.356], [9.778, 3.491, 6.491], [10.173, 9.286, 10.294], [3.579, 0.453, 6.0], [7.67, 3.382, 12.97], [2.006, 3.444, 6.38], [3.513, 7.84, 10.548], [9.753, 10.49, 5.849], [1.272, 7.04, 8.077], [3.301, 6.204, 10.697], [5.799, 8.831, 5.922], [1.73, 0.246, 10.418], [2.869, 7.014, 5.895], [2.409, 1.881, 12.12], [7.788, 0.97, 8.972], [6.238, 1.427, 8.761], [0.658, 9.84, 6.345], [9.267, 5.982, 8.536], [2.009, 0.063, 5.79], [0.418, 6.304, 10.56], [0.725, 9.852, 7.954], [8.085, 0.455, 10.467], [8.73, 9.416, 12.535], [3.978, 0.544, 7.578], [3.627, 3.347, 6.203], [0.492, 5.753, 12.111], [1.519, 10.09, 13.244], [5.976, 8.555, 7.515], [4.214, 4.76, 5.604], [7.401, 4.099, 7.714], [1.689, 4.639, 12.068], [0.893, 6.749, 13.342], [4.01, 1.891, 9.914], [8.027, 4.669, 11.99], [0.334, 6.006, 8.971], [9.303, 10.264, 11.286], [4.957, 1.428, 12.425], [1.112, 9.544, 9.522], [9.574, 5.035, 12.454], [4.566, 9.791, 5.439], [4.319, 6.324, 6.099], [10.272, 0.962, 11.886], [4.168, 3.819, 11.715], [6.894, 4.585, 22.112], [9.481, 2.832, 23.211], [4.231, 9.834, 23.204], [7.853, 1.204, 18.033], [9.483, 9.831, 23.208], [8.334, 1.085, 23.636], [5.485, 6.333, 21.628], [2.763, 6.334, 21.824], [1.647, 4.585, 22.115], [5.335, 6.254, 19.482], [6.271, 10.428, 17.662], [0.198, 2.853, 19.556], [9.48, 6.33, 23.21], [5.525, 4.588, 23.587], [1.368, 0.994, 19.969], [1.398, 4.593, 19.946], [0.275, 8.087, 23.577], [1.667, 2.815, 18.151], [4.166, 4.427, 19.224], [1.648, 8.085, 22.107], [1.792, 8.214, 15.917], [8.333, 4.585, 23.639], [2.457, 1.213, 16.238], [0.274, 4.58, 23.585], [6.345, 8.078, 16.913], [4.072, 6.372, 17.555], [5.206, 9.83, 19.358], [2.516, 8.13, 17.997], [0.83, 2.348, 14.574], [6.896, 8.08, 22.109], [8.696, 2.449, 16.691], [2.76, 2.837, 21.827], [6.687, 1.078, 19.935], [3.784, 9.768, 17.739], [9.228, 4.774, 15.59], [0.236, 2.827, 21.629], [5.528, 2.889, 19.57], [8.015, 6.331, 21.817], [6.164, 5.221, 15.685], [5.482, 2.843, 21.628], [6.898, 1.085, 22.109], [2.76, 9.835, 21.816], [10.35, 9.821, 19.476], [5.524, 1.086, 23.576], [8.128, 4.528, 17.244], [7.931, 8.019, 18.206], [8.334, 8.078, 23.636], [1.421, 6.302, 17.78], [8.01, 2.836, 21.822], [3.084, 8.088, 23.634], [4.169, 1.257, 19.351], [4.231, 2.836, 23.214], [1.379, 8.199, 19.756], [1.645, 1.084, 22.11], [4.644, 7.791, 15.24], [3.084, 1.083, 23.635], [9.402, 1.28, 19.384], [0.233, 9.836, 21.623], [5.525, 8.085, 23.58], [2.53, 0.911, 18.226], [5.62, 9.689, 15.728], [3.084, 4.588, 23.644], [4.232, 6.335, 23.213], [2.563, 4.685, 18.037], [5.483, 9.83, 21.621], [6.588, 8.163, 19.82], [9.184, 6.639, 17.473], [6.535, 4.596, 20.135], [0.24, 6.33, 21.63], [9.416, 4.238, 18.819], [0.274, 1.08, 23.583], [8.007, 9.832, 21.827], [5.424, 6.646, 16.358], [8.86, 9.813, 17.889], [4.097, 8.014, 19.487], [5.631, 4.513, 13.636], [0.054, 6.671, 15.54], [9.186, 2.725, 14.514], [9.262, 8.138, 19.781], [1.145, 9.91, 17.862], [0.78, 10.277, 15.322], [9.681, 8.541, 14.943], [3.881, 2.597, 14.384], [2.563, 4.239, 16.088], [4.054, 10.224, 14.422], [6.699, 3.002, 17.991], [10.414, 6.296, 19.426], [9.231, 0.478, 14.65], [2.956, 8.056, 13.827], [3.611, 8.557, 11.944], [6.771, 6.021, 18.111], [2.356, 2.71, 15.282], [3.807, 5.806, 13.294]]}, "structure_after_r2SCAN": {"cell_angstrom": [10.5, 10.5, 29.0], "elements": "Si O Si O O Si Si O Si O O O O Si O Si O O O O Si O Si O O Si Si Si O O O O Si O O Si O O O Si O O O Si O Si O O O O O O O Si Si O O O O O O O Si Si Si O Si O O Si O O Hf Hf Hf Hf Hf O O O Hf Hf O Hf Hf O O O O O O Hf O O O O O O Hf Hf O Hf O O O O O O Hf O O O Hf O Hf O Hf Hf O O O O O Hf O Hf O O O O O Hf Hf O Hf Hf O O O O O O O O Ge O O Y Y Y O O Y O O O O O Y O Y O O Ge O", "tags": "111100101001000000000101111000010101001010100010101100110001111111110011222122222111221121121212111112121112121222121121221212121221122121112122111111111111111111111", "positions_angstrom": [[7.917, 5.198, 8.847], [5.963, 1.483, 14.913], [1.391, 0.811, 11.845], [7.2, 9.526, 14.748], [0.617, 8.298, 5.847], [5.634, 7.336, 8.528], [4.698, 1.532, 13.923], [6.863, 6.361, 8.978], [8.657, 9.864, 14.171], [8.092, 10.269, 7.924], [0.619, 5.64, 5.983], [4.954, 8.046, 9.769], [3.835, 1.949, 5.357], [0.667, 4.243, 6.813], [4.625, 6.351, 7.702], [8.202, 0.136, 6.329], [4.425, 3.103, 7.599], [7.179, 9.641, 5.517], [0.771, 4.534, 8.412], [8.822, 2.155, 8.558], [4.677, 1.736, 8.437], [8.12, 4.473, 10.295], [8.435, 2.931, 7.191], [2.306, 8.586, 9.617], [6.94, 5.924, 12.231], [3.172, 5.333, 11.841], [3.866, 2.407, 11.39], [1.352, 7.004, 6.443], [7.817, 1.752, 6.206], [5.42, 7.312, 5.356], [9.778, 3.491, 6.491], [10.215, 9.379, 10.349], [3.579, 0.453, 6.0], [7.556, 3.58, 12.885], [2.006, 3.444, 6.38], [3.519, 7.988, 10.489], [9.753, 10.49, 5.849], [1.272, 7.04, 8.077], [3.185, 6.38, 10.631], [5.799, 8.831, 5.922], [1.724, 0.415, 10.303], [2.869, 7.014, 5.895], [2.419, 2.06, 12.035], [7.788, 0.97, 8.972], [6.238, 1.427, 8.761], [0.658, 9.84, 6.345], [9.265, 6.008, 8.433], [2.009, 0.063, 5.79], [0.327, 6.343, 10.516], [0.725, 9.852, 7.954], [8.062, 0.487, 10.472], [8.723, 9.617, 12.568], [3.978, 0.544, 7.578], [3.627, 3.347, 6.203], [0.449, 5.85, 12.07], [1.519, 10.262, 13.089], [5.976, 8.555, 7.515], [4.214, 4.76, 5.604], [7.401, 4.099, 7.714], [1.672, 4.77, 12.07], [0.815, 6.923, 13.243], [3.987, 1.954, 9.877], [8.027, 4.807, 11.888], [0.314, 6.015, 8.93], [9.321, 10.388, 11.284], [4.998, 1.709, 12.332], [1.112, 9.647, 9.507], [9.577, 5.046, 12.446], [4.566, 9.791, 5.439], [4.319, 6.324, 6.099], [10.272, 1.143, 11.781], [4.144, 4.03, 11.553], [6.726, 5.051, 21.845], [9.313, 3.298, 22.944], [4.063, 10.3, 22.937], [7.718, 1.663, 17.785], [9.315, 10.298, 22.941], [8.166, 1.552, 23.369], [5.316, 6.799, 21.361], [2.595, 6.8, 21.556], [1.479, 5.051, 21.848], [5.157, 6.69, 19.242], [6.17, 10.866, 17.467], [0.031, 3.314, 19.286], [9.312, 6.797, 22.943], [5.357, 5.054, 23.32], [1.212, 1.45, 19.722], [1.235, 5.05, 19.684], [0.106, 8.553, 23.31], [1.493, 3.249, 17.888], [3.999, 4.842, 18.977], [1.479, 8.552, 21.84], [1.842, 8.598, 15.737], [8.165, 5.051, 23.372], [2.508, 1.676, 16.06], [0.106, 5.046, 23.318], [5.957, 8.538, 16.994], [3.87, 6.768, 17.324], [5.08, 10.238, 19.11], [2.401, 8.546, 17.769], [0.839, 2.654, 14.365], [6.728, 8.546, 21.842], [8.58, 2.902, 16.459], [2.592, 3.303, 21.56], [6.565, 1.559, 19.687], [3.652, 10.188, 17.543], [9.187, 5.163, 15.378], [0.068, 3.293, 21.362], [5.386, 3.336, 19.304], [7.847, 6.797, 21.55], [6.178, 5.607, 15.485], [5.313, 3.309, 21.36], [6.729, 1.551, 21.842], [2.592, 10.302, 21.548], [10.222, 10.281, 19.205], [5.355, 1.552, 23.309], [7.973, 4.945, 16.948], [7.793, 8.533, 17.947], [8.166, 8.544, 23.369], [1.216, 6.719, 17.518], [7.842, 3.303, 21.555], [2.916, 8.555, 23.367], [4.052, 1.692, 19.122], [4.063, 3.302, 22.946], [1.21, 8.645, 19.506], [1.477, 1.551, 21.842], [4.705, 8.079, 14.991], [2.916, 1.549, 23.368], [9.262, 1.73, 19.127], [0.065, 10.302, 21.356], [5.356, 8.551, 23.313], [2.416, 1.359, 18.016], [5.518, 10.033, 15.596], [2.915, 5.054, 23.377], [4.064, 6.802, 22.946], [2.395, 5.118, 17.794], [5.315, 10.297, 21.353], [6.464, 8.592, 19.609], [8.942, 7.062, 17.237], [6.386, 5.06, 19.866], [0.072, 6.796, 21.363], [9.248, 4.69, 18.578], [0.106, 1.546, 23.316], [7.839, 10.298, 21.56], [5.359, 6.985, 16.246], [8.749, 10.275, 17.63], [3.943, 8.428, 19.282], [5.642, 4.826, 13.49], [0.006, 6.988, 15.404], [9.197, 3.082, 14.317], [9.098, 8.603, 19.511], [1.034, 10.363, 17.601], [0.845, 10.643, 15.139], [9.748, 8.922, 14.932], [3.916, 2.99, 14.225], [2.452, 4.668, 15.841], [3.988, 10.608, 14.3], [6.55, 3.437, 17.722], [10.218, 6.735, 19.172], [9.25, 0.836, 14.551], [2.927, 8.261, 13.69], [3.651, 8.77, 11.848], [6.517, 6.394, 17.797], [2.344, 3.122, 15.048], [3.781, 6.017, 13.173]]}, "run_times": ["melt and quench of 2 cells with the learned potential PET-MAD, 64 runs (165 atoms): 2,286 to 6,324 s each on 4 vCPUs (AMD EPYC, Intel Xeon).", "r²SCAN relaxation, 128 runs (165 atoms): 93 to 1,275 s each on 16 vCPUs (AMD EPYC, Intel Xeon).", "HSE06 single point, 4 runs (165 atoms): 415 to 929 s each on 16 vCPUs (AMD EPYC, Intel Xeon)."]}